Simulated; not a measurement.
{"formula": "RbCaTaS4", "space_group": "P2_1/m", "property": "Bader charges", "method": {"name": "r²SCAN+rVV10, with Bader's analysis of the density", "program": "our DFT code", "known_error": "In our tests on over 100 crystals, our DFT code's and VASP's mean charges of an element differed by 0.01 e in the median, and by about 0.3 e at most, in perchlorates, where our DFT code's match a calculation with all the electrons."}, "notes": ["A Bader charge is not an oxidation state: in a salt it's usually smaller, and in an alloy it also counts how the atoms share the space.", "Our own script averages the atoms' charges, and gives any maximum of the density on a bond between two like atoms of a non-metal or metalloid to those atoms.", "The values leave out spin–orbit coupling.", "The remaining notes are on the crystal's structure and ground state.", "The gap in r²SCAN+rVV10 is typically 20 to 30% too narrow, by our tests."], "values": {"mean_charges_e": {"Rb": 0.84, "Ca": 1.55, "Ta": 2.04, "S": -1.11}, "mean_basin_volumes_Å3": {"Rb": 28.5, "Ca": 14.1, "Ta": 14.1, "S": 34.7}}, "structure": {"cell": {"a": 6.726, "b": 6.86, "c": 8.948, "beta": 107.96}, "sites": [["Rb", "2e", 0.2367, 0.25, 0.4389], ["Ca", "2e", 0.2757, 0.25, 0.9504], ["Ta", "2e", 0.7232, 0.25, 0.8264], ["S", "2e", 0.9228, 0.25, 0.6633], ["S", "2e", 0.9312, 0.25, 0.0772], ["S", "4f", 0.5012, 0.0067, 0.2131]], "relaxed_in": "r²SCAN+rVV10", "starting_structure": "a calculated one from the Alexandria database"}, "ground_state": {"method": "r²SCAN+rVV10", "program": "our DFT code", "energy_above_hull_meV_per_atom": 32, "magnetic_order": "none"}, "run_times": {"this_property": ["Our DFT code, r²SCAN+rVV10 single point with Bader charges (14 atoms, 96 k-points): 12 s on 16 vCPUs (Intel Xeon)."]}}